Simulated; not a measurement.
{"formula": "ScCdSn", "space_group": "Cmmm", "property": "optical response and colour of a metal", "method": {"name": "r²SCAN", "program": "dft", "known_error": "In our tests on 21 metals, its reflectance near 633 nm missed the measured one by 4 percentage points in the median, but by 19 to 28 in copper, TiN and AuAl₂, and in an earlier test by 38 in VN."}, "notes": ["The spectrum is that of independent particles, without local fields or spin–orbit coupling. The free electrons' damping isn't calculated, but taken as 0.1 eV. The transitions between bands are smeared by 0.1 eV, and their lifetimes, which would smooth peaks and dips, are left out.", "A reflectance is a flat surface's at normal incidence, and the colour is that of its mirror reflection in daylight. They and ε are means over polarisations. The film is free-standing and has that mean ε, and the sunlight is AM1.5G. The sphere is far smaller than the wavelength, and a value for a range is a mean over photon energy.", "The lowest plasmon is taken as the first energy at which ε₁ rises through zero with an ε₂ under 2, or under 5 if that zero is sharp. The strongest peak of energy loss can lie far higher. Over 8 eV ε₁ often grazes zero, so the plasmon can be many eV wide, and another zero could have counted. Its energy hasn't been tested against measurement."], "structure": {"cell": {"a": 4.324, "b": 14.389, "c": 4.264}, "sites": [["Sc", "4i", 0, 0.3399, 0], ["Cd", "2a", 0, 0, 0], ["Cd", "2c", 0.5, 0, 0.5], ["Sn", "4j", 0, 0.1677, 0.5]], "relaxed_in": "r²SCAN", "starting_structure": "a calculated one from the Open Quantum Materials Database"}, "values": {"unscreened_plasma_energy_of_free_electrons_eV": 4.15, "least_unscreened_plasma_energy_over_polarisations_eV": 3.81, "polarisation_of_plasmon_and_onset": "along a", "lowest_plasmon_eV": 12.87, "interband_onset_eV": null, "reflectance_percent": {"450 nm": 56, "550 nm": 60, "633 nm": 60, "650 nm": 61}, "permittivity_at_633_nm": {"ε1": -4.7, "ε2": 26}, "interband_ε2": {"0.5 eV": 53, "0.75 eV": 38, "1 eV": 29, "1.25 eV": 26, "1.5 eV": 34, "2 eV": 25, "3 eV": 15, "5 eV": 8.8}, "plasmonic_quality_−ε1/ε2_at_633_nm": 0.18, "colour_CIELAB": {"L*": 82, "a*": -1, "b*": 3, "C*": 3}, "sunlight_absorbed_by_an_opaque_piece_percent": 40, "daylight_through_a_10_nm_film_percent": 19, "width_of_hyperbolic_range_eV": 0.0, "absorption_of_a_small_sphere_in_water_um2_per_um3": {"400 to 700 nm": 13, "700 to 1350 nm": 4.4}, "mean_interband_ε2_from_800_to_2500_nm": 34}, "ground_state": {"method": "r²SCAN", "program": "dft", "energy_above_hull_meV_per_atom": 26, "magnetic_order": "none"}, "notes_on_the_results": {"notes": ["The free electrons' plasma energy is 4.15 eV (4.7 along a, 3.9 along b and 3.8 along c). The plasmon is given for light polarised along a, where the crystal conducts best. That polarisation's ε₁ first rises through zero at 1.24 eV, but with an ε₂ of 25 that is too damped to count as a plasmon. The lowest zero that is sharp, or has little loss, is the plasmon at 12.87 eV.", "Up to 8 eV, the mean ε₂ of the transitions between bands has a local peak of 36 at 1.6 eV. For light polarised along a, the ε₂ of the transitions between bands is already over 1 at 0.3 eV, the lowest energy that is looked at, so no onset is given. A clear window, in which it stays under 1 just above the plasmon, is looked for only where the plasmon lies under 5 eV.", "At 633 nm, by axis, ε is −0.99 + 24i along a, −12 + 34i along b and −1.3 + 21i along c. Depending on the polarisation, it reflects 57% along a, 68% along b and 56% along c, a contrast of 13 points by the unrounded values.", "The absorption of a small sphere of it in water has no strong, clear peak between 0.5 and 5 eV, but rises to 60 μm² per μm³ by 5 eV. The sphere's plasmon needs ε₁ near −3.5 and a small ε₂.", "From 0.64 eV to 1.23 eV, ε₁ is negative for one polarisation and positive for another, and that is the widest of several such stretches. But to count as hyperbolic it has to be larger in size than ε₂ in both, and no such range is 0.05 eV wide. Within that stretch it comes nearest at 1.06 eV, where ε is −4.5 + 27i along a, 6.2 + 35i along b and 1.2 + 24i along c."]}, "run_times": {"this_property": ["r²SCAN single point with independent-particle optics (6 atoms, 450 k-points, 95 bands, k·p interpolation between the k-points): 75 s on 4 vCPUs (Intel Xeon)."]}}